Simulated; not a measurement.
{"formula": "Sn", "space_group": "Fd-3m", "property": "the optical frequencies, with the atoms that move in each", "method": {"name": "lattice dynamics at Γ, starting from the crystal as relaxed in B3LYP", "program": "our DFT code", "run_in": "B3LYP", "as_run": ["Our DFT code calculated the vibrations at Γ from displacements in B3LYP, for the relaxed crystal. No second code here has checked a metal's vibrations in a hybrid."], "in_general": "The harmonic frequencies at the zone centre of the primitive cell are calculated in the ground state's own method and magnetic order, for a metal or an insulator. They leave out the longitudinal shift, anharmonicity and the rest of the zone, so they can't show that a crystal is stable. Against 15 or more crystals' measurements, r²SCAN's and HSE06's highest frequency was typically 2 or 3% off, more if soft. Our DFT code gives the force constants, or VASP the forces on displaced atoms, from which our own scripts take them. The scripts impose the crystal's symmetry and the acoustic sum rule, and find the modes."}, "notes": ["Our DFT code calculated the vibrations at Γ from displacements in B3LYP, for the relaxed crystal. No second code here has checked a metal's vibrations in a hybrid."], "structure": {"origin_choice": 2, "cell": {"a": 6.673}, "sites": [["Sn", "8a", 0.125, 0.125, 0.125]], "relaxed_in": "B3LYP", "starting_structure": "a measured one from the Crystallography Open Database"}, "values": {"lowest_optical_vibration_at_Γ_in_cm⁻¹": 183, "highest_vibration_at_Γ_without_the_longitudinal_shift_in_cm⁻¹": 183}, "notes_on_the_results": {"notes": ["Optical vibrations at Γ in cm⁻¹: 183 (×3).", "The root mean square of all the frequencies at Γ, with the three acoustic ones as zero, is 129 cm⁻¹."]}, "run_times": {"this_calculation": ["Our DFT code, B3LYP finite-difference Γ-point phonons with their ground state (2 atoms, 14×14×14 k-mesh): 3.3 min on 32 vCPUs (Intel Xeon).", "Our DFT code, r²SCAN single point with band energies, 3 runs (2 atoms, 9×9×9 k-mesh): from 2 s (bands at 5 k-points) to 5 s (bands at 332 k-points) on 4 vCPUs (Intel Xeon), summing to 10 s.", "Together these used 1.8 vCPU-hours."]}}